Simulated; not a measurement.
{"formula": "Nb2Co2Au", "space_group": "P4/mbm", "property": "magnetocrystalline anisotropy and orbital moments", "method": {"name": "r²SCAN with spin–orbit coupling, in the projected form, by second variation, summed by tetrahedra, without the spins' canting", "program": "dft", "known_error": "On 20 ferromagnetic metals in our tests, given their measured structures and orders, it had the measured easy direction for 16 and the anisotropy constant within a factor of two for 10, but another order can reverse its sign. r²SCAN has no unique form for spins that can tilt. On 60 random magnets with small cells, in the DFT code but with smearing, older PAW data and coarser k-meshes, the spin–orbit part in its multicollinear form, which we trust less, differed from the projected form's by a median of 21%, and had the other sign for 6."}, "notes": ["With so heavy an element, second variation can be a third off a self-consistent result.", "The anisotropy is for 0 K, and includes the dipolar energy. We haven't tested the orbital moments against measurements.", "The remaining notes are on the crystal's structure and ground state.", "r²SCAN puts the magnetic metals Cr, Fe and Co too low in energy beside many of their compounds, so one that has been made can seem unstable, most of all where that element is among its competing phases.", "r²SCAN can give a metal moments that are too large, or that the real one lacks, and can choose the wrong order."], "structure": {"cell": {"a": 6.973, "c": 3.033}, "sites": [["Nb", "4g", 0.1679, 0.6679, 0], ["Co", "4h", 0.3693, 0.8693, 0.5], ["Au", "2b", 0, 0, 0.5]], "relaxed_in": "r²SCAN", "starting_structure": "a calculated one from the Open Quantum Materials Database"}, "values": {"anisotropy_constant_MJ_per_m3": -0.89, "anisotropy_energy_meV_per_magnetic_atom": -0.2, "easy_plane_at_right_angles_to": "c", "direction_is_clear_of_the_k_point_error": true, "orbital_moments_μB": {"spins along c": {"Nb": 0.0, "Co": 0.038}, "spins along a": {"Nb": -0.003, "Co": 0.046}}}, "ground_state": {"method": "r²SCAN", "program": "dft", "energy_above_hull_meV_per_atom": 12, "magnetic_order": "antiferromagnetic"}, "notes_on_the_results": {"notes": ["In the calculated order, spins are parallel out to 3.03 Å, and opposed in all of the Co–Co pairs at 3.86 Å and in none at 3.98 Å. The real crystal's pattern can be another.", "Spin–orbit coupling is added to the collinear state by second variation. In r²SCAN the spin moments within atomic spheres are Nb ±0.05, Co ±1.12 μB.", "The spins lie in the plane at right angles to c. Along c they cost 0.204 meV per magnetic atom more, so K = −0.89 MJ/m³, to within about 0.06 from the k-points and how they are summed.", "In meV per magnetic atom, the energy along a less that along c is made of −0.204 from spin–orbit coupling in second variation with smearing, −0.007 from removing the smearing and +0.007 from the dipolar fields between the atoms (without a sample's shape). Half the change in each element's spin–orbit energy is Nb +0.007, Co −0.035, Au −0.162. That splits what two elements cause together equally between them, and would add up to the first part if second order were exact.", "Orbital moments are means over a site's atoms, projected on orthogonalised (Löwdin) atomic orbitals, in second variation, and positive where parallel to the atom's spin.", "The dipolar part is summed over the spin density of the run without spin–orbit coupling. It leaves out each atom's field on itself, taking an atom to be all the points that lie nearest to it.", "In its projected form, r²SCAN sees the spin density only along the direction that is being tested, so a tilt of the spins away from that direction has no exchange field. Symmetry lets the spins cant when they lie along some of these directions. The projected form leaves out the energy of that canting, which can exceed the whole anisotropy, and reverse its sign.", "The finest k-mesh has 6,912 points. The directions' energies are summed on it by tetrahedra, which have no smearing but converge more slowly with the k-mesh. The density, the spin and orbital moments and the elements' shares have a Gaussian smearing of 0.1 eV. The PAW data and the cutoff, of 561 eV, are the defaults of the DFT code."]}, "run_times": {"this_property": ["r²SCAN single point (10 atoms, 256 k-points, spin-polarised): 22 s on 8 vCPUs (Intel Xeon).", "NumPy and SciPy, dipolar sum over the spin density: 5 s on 8 vCPUs (Intel Xeon).", "r²SCAN single point with force-theorem magnetic anisotropy, continued from the converged state, 2 runs (10 atoms, 256 k-points, spin-polarised): 2.7 min (2,048-point k-mesh for the non-self-consistent bands) and 5.3 min (6,912-point k-mesh for the non-self-consistent bands) on 8 vCPUs (Intel Xeon).", "Together these used 68 vCPU-minutes."]}}